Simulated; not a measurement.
{"formula": "ZrPd15In4", "space_group": "P4/mmm", "property": "optical response and colour of a metal", "method": {"name": "r²SCAN", "program": "dft", "known_error": "In our tests on 21 metals, its reflectance near 633 nm missed the measured one by 4 percentage points in the median, but by 19 to 28 in copper, TiN and AuAl₂, and in an earlier test by 38 in VN."}, "notes": ["The spectrum is that of independent particles, without local fields or spin–orbit coupling. The free electrons' damping isn't calculated, but taken as 0.1 eV. The transitions between bands are smeared by 0.1 eV, and their lifetimes, which would smooth peaks and dips, are left out.", "A reflectance is a flat surface's at normal incidence, and the colour is that of its mirror reflection in daylight. They and ε are means over polarisations. The film is free-standing and has that mean ε, and the sunlight is AM1.5G. The sphere is far smaller than the wavelength, and a value for a range is a mean over photon energy.", "The lowest plasmon is taken as the first energy at which ε₁ rises through zero with an ε₂ under 2, or under 5 if that zero is sharp."], "structure": {"cell": {"a": 3.997, "c": 20.023}, "sites": [["Zr", "1a", 0, 0, 0], ["Pd", "1c", 0.5, 0.5, 0], ["Pd", "2e", 0, 0.5, 0.5], ["Pd", "2h", 0.5, 0.5, 0.1984], ["Pd", "2h", 0.5, 0.5, 0.4], ["Pd", "4i", 0, 0.5, 0.0984], ["Pd", "4i", 0, 0.5, 0.2998], ["In", "2g", 0, 0, 0.2015], ["In", "2g", 0, 0, 0.4]], "relaxed_in": "r²SCAN", "starting_structure": "a calculated one from the Alexandria database"}, "values": {"unscreened_plasma_energy_of_free_electrons_eV": 3.67, "least_unscreened_plasma_energy_over_polarisations_eV": 2.47, "polarisation_of_plasmon_and_onset": "across c", "lowest_plasmon_eV": null, "interband_onset_eV": null, "reflectance_percent": {"450 nm": 59, "550 nm": 64, "633 nm": 66, "650 nm": 65}, "permittivity_at_633_nm": {"ε1": -8.0, "ε2": 34}, "interband_ε2": {"0.5 eV": 78, "0.75 eV": 36, "1 eV": 25, "1.25 eV": 23, "1.5 eV": 30, "2 eV": 32, "3 eV": 12, "5 eV": 6.1}, "plasmonic_quality_−ε1/ε2_at_633_nm": 0.24, "colour_CIELAB": {"L*": 84, "a*": 1, "b*": 4, "C*": 4}, "sunlight_absorbed_by_an_opaque_piece_percent": 39, "daylight_through_a_10_nm_film_percent": 18, "width_of_hyperbolic_range_eV": 0.0, "absorption_of_a_small_sphere_in_water_um2_per_um3": {"400 to 700 nm": 14, "700 to 1350 nm": 4.3}, "mean_interband_ε2_from_800_to_2500_nm": 34}, "ground_state": {"method": "r²SCAN", "program": "dft", "energy_above_hull_meV_per_atom": 19, "magnetic_order": "none"}, "notes_on_the_results": {"notes": ["The free electrons' plasma energy is 3.67 eV (4.1 across c and 2.5 along c). The plasmon is given for light polarised across c, where the crystal conducts best. That polarisation's ε₁ first rises through zero at 0.99 eV, but with an ε₂ of 27 that is too damped to count as a plasmon. That polarisation has no plasmon up to 24 eV.", "Up to 8 eV, the mean ε₂ of the transitions between bands has a local peak of 39 at 1.8 eV. For light polarised across c, the ε₂ of the transitions between bands is already over 1 at 0.3 eV, the lowest energy that is looked at, so no onset is given.", "At 633 nm, depending on the polarisation, it reflects 65% across c and 68% along c, a contrast of 2 points by the unrounded values.", "The absorption of a small sphere of it in water has no strong, clear peak between 0.5 and 5 eV, but rises to 86 μm² per μm³ by 5 eV. The sphere's plasmon needs ε₁ near −3.5 and a small ε₂.", "From 0.36 eV to 0.48 eV, ε₁ is negative for one polarisation and positive for another, and that is the widest of several such stretches. But to count as hyperbolic it has to be larger in size than ε₂ in both, and no such range is 0.05 eV wide. Within that stretch it comes nearest at 0.42 eV, where ε is −78 + 85i across c and 8.3 + 128i along c."]}, "run_times": {"this_property": ["r²SCAN single point with independent-particle optics (20 atoms, 256 k-points, 128-point k-mesh for the optics, 345 bands, k·p interpolation between the k-points): 74 s on 16 vCPUs (AMD EPYC)."]}}